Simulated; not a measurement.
{"formula": "Hf4SnGe", "space_group": "P4/mcc", "property": "Bader charges", "method": {"name": "r²SCAN, with Bader's analysis of the density", "program": "our DFT code", "known_error": "In our tests on over 100 crystals, our DFT code's and VASP's mean charges of an element differed by 0.01 e in the median, and by about 0.3 e at most, in perchlorates, where our DFT code's match a calculation with all the electrons."}, "notes": ["A Bader charge is not an oxidation state: in a salt it's usually smaller, and in an alloy it also counts how the atoms share the space.", "Our own script averages the atoms' charges, and gives any maximum of the density on a bond between two like atoms of a non-metal or metalloid to those atoms.", "Electrons between the atoms, as in an electride, count as an atom's unless the density has a maximum there.", "The values leave out spin–orbit coupling."], "values": {"mean_charges_e": {"Hf": 0.79, "Sn": -1.44, "Ge": -1.71}, "mean_basin_volumes_Å3": {"Hf": 19.0, "Sn": 25.6, "Ge": 22.1}}, "structure": {"cell": {"a": 6.73, "c": 5.466}, "sites": [["Hf", "8m", 0.1625, 0.3571, 0], ["Sn", "2a", 0, 0, 0.25], ["Ge", "2c", 0.5, 0.5, 0.25]], "relaxed_in": "r²SCAN", "starting_structure": "a calculated one from the Alexandria database"}, "ground_state": {"method": "r²SCAN", "program": "our DFT code", "energy_above_hull_meV_per_atom": 52, "magnetic_order": "none"}, "run_times": {"this_property": ["Our DFT code, r²SCAN single point with Bader charges (12 atoms, 360 k-points): 71 s on 4 vCPUs (Intel Xeon)."]}}